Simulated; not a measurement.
{"formula": "LaYAc2O6", "space_group": "P2_1/c", "property": "Bader charges", "method": {"name": "r²SCAN, with Bader's analysis of the density", "program": "our DFT code", "known_error": "In our tests on over 100 crystals, our DFT code's and VASP's mean charges of an element differed by 0.01 e in the median, and by about 0.3 e at most, in perchlorates, where our DFT code's match a calculation with all the electrons."}, "notes": ["A Bader charge is not an oxidation state: in a salt it's usually smaller, and in an alloy it also counts how the atoms share the space.", "Our own script averages the atoms' charges, and gives any maximum of the density on a bond between two like atoms of a non-metal or metalloid to those atoms.", "The values leave out spin–orbit coupling.", "The remaining notes are on the crystal's structure and ground state.", "The gap in r²SCAN is typically 20 to 30% too narrow, by our tests."], "values": {"mean_charges_e": {"La": 2.07, "Y": 2.2, "Ac": 2.23, "O": -1.46}, "mean_basin_volumes_Å3": {"La": 18.2, "Y": 12.4, "Ac": 22.5, "O": 15.8}}, "structure": {"cell": {"a": 6.102, "b": 6.311, "c": 10.732, "beta": 124.36}, "sites": [["La", "2a", 0, 0, 0], ["Y", "2d", 0.5, 0, 0.5], ["Ac", "4e", 0.2649, 0.0492, 0.7482], ["O", "4e", 0.13, 0.0625, 0.2596], ["O", "4e", 0.2691, 0.6892, 0.0668], ["O", "4e", 0.3864, 0.2039, 0.0739]], "relaxed_in": "r²SCAN", "starting_structure": "a calculated one from the Alexandria database"}, "ground_state": {"method": "r²SCAN", "program": "our DFT code", "energy_above_hull_meV_per_atom": 41, "magnetic_order": "none"}, "run_times": {"this_property": ["Our DFT code, r²SCAN single point with Bader charges (20 atoms, 120 k-points): 13 s on 16 vCPUs (AMD EPYC)."]}}